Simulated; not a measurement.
{"formula": "LaTeI", "space_group": "Pmmn", "property": "effective masses", "method": {"name": "r²SCAN+rVV10 without spin–orbit coupling or phonons, as the bare bands' conductivity masses, averaged over each edge's carriers at 300 K", "program": "The DFT code and BoltzTraP2 26.3.1", "known_error": "In our tests against HSE06 with spin–orbit coupling, r²SCAN's mean masses were 8% off for the electrons of 12 semiconductors and 13% off for the holes of nine, which were mostly too light."}, "notes": ["The layers lie in the ab plane.", "A carrier's mass is the harmonic mean over directions.", "The distance to the next band is the least at one k-point, among the states within 0.1 eV of the edge.", "Spin–orbit coupling on its heavy atoms can change the masses markedly.", "Coordinates of k are in the reciprocal axes of the conventional cell.", "The remaining notes are on the crystal's structure and ground state.", "The gap in r²SCAN+rVV10 is typically 20 to 30% too narrow, by our tests.", "With spin–orbit coupling a gap in r²SCAN+rVV10 is usually too narrow, so it needn't be nearer the real one than the gap without."], "caution": "Some of these results are doubtful; see the notes after them.", "structure": {"origin_choice": 2, "cell": {"a": 4.657, "b": 6.341, "c": 8.743}, "sites": [["La", "2a", 0.25, 0.25, 0.1511], ["Te", "2b", 0.25, 0.75, 0.105], ["I", "2b", 0.25, 0.75, 0.6001]], "relaxed_in": "r²SCAN+rVV10", "starting_structure": "a calculated one, made by putting other elements into a structure from the Materials Project or the Crystallography Open Database and relaxing it with the learned potential PET-OMat"}, "values": {"electron_mass_mₑ": 1.4, "electron_masses_by_direction_mₑ": {"along a": 1.3, "along b": 1.3, "along c": 1.9}, "electron_mass_within_layers_mₑ": 1.3, "electron_density_of_states_mass_mₑ": 3.5, "effective_density_of_conduction_states_at_300_K_per_cm3": 1.6e+20, "conduction_bottom_at": "near k = (0.42, 0.08, 0)", "distance_to_the_next_conduction_band_eV": 0.0, "hole_mass_mₑ": 0.53, "hole_masses_by_direction_mₑ": {"along b": 0.21, "along a": 1.4, "along c": 6.1}, "hole_mass_within_layers_mₑ": 0.36, "hole_density_of_states_mass_mₑ": 2.0, "effective_density_of_valence_states_at_300_K_per_cm3": 7.2e+19, "valence_top_at": "zone-boundary point k = (0, 0, 0.5)", "distance_to_the_next_valence_band_eV": 0.01}, "ground_state": {"method": "r²SCAN+rVV10", "program": "dft", "energy_above_hull_meV_per_atom": 76, "magnetic_order": "none"}, "notes_on_the_results": {"notes": ["HSE06 puts the conduction bottom at Γ, so the electrons' masses may differ from these.", "HSE06 puts the valence top at Γ, so the holes' masses may differ from these.", "With spin–orbit coupling the valence top is at Γ, so the holes' masses may differ from these.", "The remaining notes are on the crystal's structure and ground state.", "The crystal's relaxation moved far from the starting structure."]}, "run_times": {"this_property": ["r²SCAN+rVV10 single point with band energies, 2 runs (6 atoms, 36 k-points): 8 s (bands at 2 k-points) and 14 s (bands at 48 k-points) on 4 vCPUs (Intel Xeon).", "r²SCAN+rVV10 single point with band energies, 5 runs (6 atoms, 36 k-points): from 5 s (bands at 252 k-points) to 16 s (bands at 320 k-points) on 16 vCPUs, summing to 53 s.", "BoltzTraP2, band interpolation and Boltzmann transport (6 atoms, 5 bands, 777 irreducible k-points): 19 s on 4 vCPUs (Intel Xeon).", "Together these used 17 vCPU-minutes."]}}